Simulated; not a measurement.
{"formula": "Pd9Cu2Sb", "space_group": "P4/mmm", "property": "optical response and colour of a metal", "method": {"name": "r²SCAN", "program": "dft", "known_error": "In our tests on 21 metals, its reflectance near 633 nm missed the measured one by 4 percentage points in the median, but by 19 to 28 in copper, TiN and AuAl₂, and in an earlier test by 38 in VN."}, "notes": ["The spectrum is that of independent particles, without local fields or spin–orbit coupling. The free electrons' damping isn't calculated, but taken as 0.1 eV. The transitions between bands are smeared by 0.1 eV, and their lifetimes, which would smooth peaks and dips, are left out.", "A reflectance is a flat surface's at normal incidence, and the colour is that of its mirror reflection in daylight. They and ε are means over polarisations. The film is free-standing and has that mean ε, and the sunlight is AM1.5G. The sphere is far smaller than the wavelength, and a value for a range is a mean over photon energy.", "The lowest plasmon is taken as the first energy at which ε₁ rises through zero with an ε₂ under 2, or under 5 if that zero is sharp."], "values": {"unscreened_plasma_energy_of_free_electrons_eV": 3.28, "least_unscreened_plasma_energy_over_polarisations_eV": 3.09, "polarisation_of_plasmon_and_onset": "none, as they are those of the mean ε", "lowest_plasmon_eV": null, "interband_onset_eV": null, "reflectance_percent": {"450 nm": 60, "550 nm": 63, "633 nm": 66, "650 nm": 67}, "permittivity_at_633_nm": {"ε1": -11, "ε2": 19}, "interband_ε2": {"0.5 eV": 170, "0.75 eV": 87, "1 eV": 52, "1.25 eV": 37, "1.5 eV": 30, "2 eV": 19, "3 eV": 11, "5 eV": 5.8}, "plasmonic_quality_−ε1/ε2_at_633_nm": 0.56, "colour_CIELAB": {"L*": 84, "a*": 1, "b*": 3, "C*": 3}, "sunlight_absorbed_by_an_opaque_piece_percent": 31, "daylight_through_a_10_nm_film_percent": 23, "width_of_hyperbolic_range_eV": 0.0, "absorption_of_a_small_sphere_in_water_um2_per_um3": {"400 to 700 nm": 17, "700 to 1350 nm": 3.6}, "mean_interband_ε2_from_800_to_2500_nm": 67}, "structure": {"cell": {"a": 3.979, "c": 11.25}, "sites": [["Pd", "1a", 0, 0, 0], ["Pd", "2e", 0, 0.5, 0.5], ["Pd", "2g", 0, 0, 0.3386], ["Pd", "4i", 0, 0.5, 0.1755], ["Cu", "2h", 0.5, 0.5, 0.3409], ["Sb", "1c", 0.5, 0.5, 0]], "relaxed_in": "r²SCAN", "starting_structure": "a calculated one from the Alexandria database"}, "ground_state": {"method": "r²SCAN", "program": "dft", "energy_above_hull_meV_per_atom": 38, "magnetic_order": "none"}, "notes_on_the_results": {"notes": ["The free electrons' plasma energy is 3.28 eV (3.4 across c and 3.1 along c). The mean ε₁ first rises through zero at 0.34 eV, but with an ε₂ of 212 that is too damped to count as a plasmon. The mean ε has no plasmon up to 24 eV.", "The mean ε₂ of the transitions between bands is already over 1 at 0.3 eV, the lowest energy that is looked at, so no onset is given.", "The absorption of a small sphere of it in water has no strong, clear peak between 0.5 and 5 eV, but rises to 83 μm² per μm³ by 5 eV. The sphere's plasmon needs ε₁ near −3.5 and a small ε₂.", "From 7.37 eV to 7.59 eV, ε₁ is negative for one polarisation and positive for another, and that is the widest of several such stretches. But to count as hyperbolic it has to be larger in size than ε₂ in both, and no such range is 0.05 eV wide. Within that stretch it comes nearest at 7.44 eV, where ε is 0.03 + 3.1i across c and −0.16 + 2.8i along c."]}, "run_times": {"this_property": ["r²SCAN single point with independent-particle optics (12 atoms, 324 k-points, 162-point k-mesh for the optics, 209 bands, k·p interpolation between the k-points): 4.4 min on 4 vCPUs (Intel Xeon)."]}}